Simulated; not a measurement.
{"formula": "Al4SiC4", "space_group": "P6_3mc", "property": "core-level shift in X-ray photoemission", "of": {"line": "Al 2p", "reference": "aluminium, in space group 225"}, "method": {"name": "r²SCAN without spin–orbit coupling, with a core electron taken out of one atom in a supercell of 162 atoms, and the valence electrons relaxed (ΔSCF). Our own script subtracts the reference crystal's result", "program": "VASP 6.6.1, with our DFT code and pydefect 0.10.1 for a charged supercell's images", "known_error": "In our tests on 31 lines of mostly covalent crystals with a gap and no oxygen or halogen, it missed the measured shifts by 0.3 eV on average, usually too high, and by about 0.9 in diamond, AlN and ZnS, while in ionic oxides most shifts were about 1 eV too high."}, "notes": ["The hole leaves the supercell charged. The screening part includes a correction of +0.17 eV for its periodic images, with the electrons' permittivity of 6.8 to 7.8 that our DFT code gives in r²SCAN.", "Counted from the valence band's top, as the known error's measurements of such crystals are too, a shift tells as much of that top as of the atom's charge. Counted from the Fermi level, as most spectra are, the line would lie higher by up to that top's real distance from the conduction band. The top is r²SCAN's, whose error differs between kinds of state, so a small shift between two crystals with unlike tops may be the functional's.", "The sites of Al are numbered as the structure lists them, and a value without a site is the mean over its atoms.", "A positive shift is a higher binding energy than the reference's. The initial-state part is from the level's depth in the ground state, and the screening part is positive where the hole is screened less well than in the reference. Satellites, vibrations and surfaces are left out.", "The level's depth is from the crystal's own cell, and the screening part from two runs of the supercell with the same settings, with the hole and without. There the hole's atom is a species of its own, and the others may have softer PAW files.", "The reference was calculated at its measured structure.", "The remaining notes are on the crystal's structure and ground state.", "The gap in r²SCAN is typically 20 to 30% too narrow, by our tests."], "caution": "The crystal's structure or ground state is in some doubt; see the notes after the results.", "structure": {"cell": {"a": 3.276, "c": 21.689}, "sites": [["Al", "2a", 0, 0, 0], ["Al", "2b", "1/3", "2/3", 0.0849], ["Al", "2b", "1/3", "2/3", 0.3035], ["Al", "2b", "1/3", "2/3", 0.8956], ["Si", "2a", 0, 0, 0.1858], ["C", "2a", 0, 0, 0.1], ["C", "2a", 0, 0, 0.3488], ["C", "2b", "1/3", "2/3", 0.2132], ["C", "2b", "1/3", "2/3", 0.9836]], "relaxed_in": "r²SCAN", "starting_structure": "a measured one from the Crystallography Open Database"}, "values": {"binding_energy_from_the_valence_band_top_eV": 72.44, "binding_energy_shift_eV": -0.26, "initial_state_part_eV": -1.45, "screening_part_eV": 1.19, "binding_energy_from_the_valence_band_top_by_site_eV": {"Al1": 71.57, "Al2": 71.63, "Al3": 73.3, "Al4": 73.26}, "binding_energy_shift_by_site_eV": {"Al1": -1.13, "Al2": -1.07, "Al3": 0.6, "Al4": 0.56}, "initial_state_part_by_site_eV": {"Al1": -2.39, "Al2": -2.33, "Al3": -0.51, "Al4": -0.57}, "screening_part_by_site_eV": {"Al1": 1.26, "Al2": 1.26, "Al3": 1.11, "Al4": 1.13}, "counted_from": "the valence band's top", "reference_counted_from": "the Fermi level"}, "ground_state": {"method": "r²SCAN", "program": "our DFT code", "energy_above_hull_meV_per_atom": 51, "magnetic_order": "none"}, "notes_on_the_results": {"notes": ["The remaining notes are on the crystal's structure and ground state.", "Learned potentials relaxed some other structures of this formula and put them higher, and DFT didn't calculate them, so one may still be lower."]}, "run_times": {"this_property": ["Our DFT code, r²SCAN DFPT permittivity and Born charges with their ground state (18 atoms, 162 k-points, 162-point k-mesh for the density and further k-points of its own for the field's response): 13 s on 16 vCPUs (AMD EPYC).", "pydefect, image-charge correction: 2 s on 4 vCPUs (Intel Xeon).", "Its runs, timed or not, include those on its reference."]}}